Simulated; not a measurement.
{"property": "XPS core-level shifts at a defect", "host": "4H-SiC", "formula": "SiC", "space_group": "P6_3mc", "defect": "As on a site of Si next to Be on a site of Si", "symbol": "As_Si–Be_Si(-1)", "charge": -1, "series": ["Core-level shifts of Be in 4H-SiC", "Core-level shifts of As in 4H-SiC", "Core-level shifts of the host's atoms around a guest on a site of Si next to Be on a site of Si in 4H-SiC"], "method": "Every value is calculated by DFT, and not measured, in the plane-wave PAW program VASP 6.6.1. The cell has 160 sites, on a lattice from r²SCAN in our DFT code, with one mean-value k-point, a cutoff of 410 eV and the PAW files As_GW, Be_GW, C and Si_GW. The start is the lowest state of this charge in an earlier search of many sites, shapes and spins, in r²SCAN and HSE06. Its relaxation is in the meta-GGA r²SCAN, as a closed shell. That state's bonds, charges and core levels are used to choose at most three atoms, within 5.5 Å of the defect. On that structure, r²SCAN, the screened hybrid HSE06 and the GGA PBEsol give each one's binding energy as the difference of two total energies (ΔSCF), without and with a whole core hole. Its electron leaves the cell, the valence electrons relax, and the atoms and the other core electrons are held. The hole has no spin, and there is no spin–orbit coupling. Such an energy holds a constant of the PAW file, so only its shift is given, from a reference in the same supercell. Our own code aligns each cell with the perfect one by its far atoms' core levels, and takes out the potential of a charged defect's images, as Kumagai and Oba's point charges (Phys. Rev. B 89, 195205) in the crystal's calculated static permittivity. Bader charges are from critic2, with the smooth valence density summed in the whole density's basins, so they can differ from all-electron ones. The warm-ups start from neutral atoms' density, which in a charged cell draws a harmless warning from VASP's mixer (BRMIX).", "definitions": "A positive shift is to a higher binding energy. It's that between two peaks of one sample, with one Fermi level, in the limit of few defects. A defect that moves the Fermi level also moves all the peaks together, which isn't counted. A charged defect's own potential is counted, with no screening by free carriers or by a nearby defect of the other sign. The initial-state part is from the Kohn–Sham core level in the ground state, and the screening part is the rest, which is negative where the electrons screen the hole better than at the reference. The final state is the one that an SCF with a closed shell reached, and there are no satellites, widths or intensities. Few atoms lie beside a dilute defect, so a shift doesn't show that its peak could be seen. A small v is a vacancy.", "lab_check": "This method missed its lab check, whose mark was a mean miss of 25%. On 36 shifts of a host's atom with one or two known bonds changed, r²SCAN's mean miss was 0.63 eV, or 56% of the measured shifts' mean size (59% in HSE06 and 52% in PBEsol). Of the 34 that were measured at 0.3 eV or more, it gave 33 the right sign and 1 almost no shift, but it gave the smaller shift of Si–H in silicon the wrong sign. All are lines of O, C, Si, Ge or As, so no metal's line was checked, and none was measured at a lone defect in a bulk crystal. They are of the same bond at a surface, at an interface or in a film, where its strain, screening and charge differ. Our shift was too large in 13 of the 14 where our defect was charged (mostly O–H), and too small in 15 of the 22 where it was neutral. On 6 shifts between two forms of a guest, mostly in heavily doped or implanted samples, r²SCAN's mean miss was 2.55 eV (89%), with every sign right. Most of that miss is from two shifts in SiO₂ between forms of opposite charge, which it made about 2.5 times too large.", "known_error": "In our tests in r²SCAN, a cell about twice as large moved 35 shifts at 16 charged defects by a mean 0.02 eV (1.5% of their mean size) and at most 0.08, and 12 shifts at 6 neutral ones by a mean 0.04 eV (6%) and at most 0.15, at a deep defect in silicon. A cutoff of 600 eV with harder PAW files for the light elements moved 20 shifts by a mean 0.01 eV (0.7%). Like atoms' core levels in the perfect cells differ by up to 0.04 eV, and mostly by under 0.01, so a shift of under 0.1 eV means little. Searching 61 defects again, with three times the random moves, found a lower state at 7 of their 183 stable charges (4%).", "notes": ["For Be 1s, r²SCAN's initial-state shifts are rough, and so are its screening parts. The whole shifts aren't affected.", "This PAW file for As freezes the shallow 3d shell that holds the hole, which can put its shifts off, above all beside O or F. "], "lines": [{"line": "Be 1s", "atom": "Be1", "which": "the defect's own Be", "neighbours_in_r²SCAN": "4 C at 1.88 to 1.91 Å", "Bader_charge_in_r²SCAN_e": 1.64, "against": "the line of Be_Si(-2) in the same crystal", "shift_eV": {"r²SCAN": 0.41, "HSE06": 0.41, "PBEsol": 0.39}, "agreement_between_methods": "The three methods agree on the sign. They span 0.02 eV, or 5% of their mean size.", "alignment_and_images_included_in_r²SCAN_eV": 0.35, "reference_sites_in_r²SCAN": [{"neighbours": "4 C at 1.90 to 1.91 Å", "Bader_charge_e": 1.64}]}, {"line": "As 3d", "atom": "As2", "which": "the defect's own As", "neighbours_in_r²SCAN": "4 C at 1.88 to 1.95 Å", "Bader_charge_in_r²SCAN_e": 1.3, "against": "the line of As_Si(+1) in the same crystal", "shift_eV": {"r²SCAN": -0.96, "HSE06": -0.97, "PBEsol": -0.93}, "agreement_between_methods": "The three methods agree on the sign. They span 0.04 eV, or 4% of their mean size.", "parts_in_r²SCAN_eV": {"initial_state": -0.95, "screening": -0.01}, "alignment_and_images_included_in_r²SCAN_eV": -0.74, "reference_sites_in_r²SCAN": [{"neighbours": "4 C at 1.92 Å", "Bader_charge_e": 1.34}]}, {"line": "C 1s", "atom": "C3", "which": "the C whose bonds the defect changes most, or one of several such, which is on or near a site of its own, 1.9 Å from the nearest part of the defect", "neighbours_in_r²SCAN": "2 Si at 1.86 Å, 1 As at 1.88 Å and 1 Be at 1.91 Å", "Bader_charge_in_r²SCAN_e": -2.19, "against": "the line of C on the same kind of site in the perfect crystal", "shift_eV": {"r²SCAN": -0.53, "HSE06": -0.52, "PBEsol": -0.49}, "shift_from_the_mean_line_of_all_its_sites_eV": {"r²SCAN": -0.51, "HSE06": -0.49, "PBEsol": -0.47}, "agreement_between_methods": "The three methods agree on the sign. They span 0.04 eV, or 8% of their mean size.", "parts_in_r²SCAN_eV": {"initial_state": -0.42, "screening": -0.11}, "alignment_and_images_included_in_r²SCAN_eV": -0.4, "reference_sites_in_r²SCAN": [{"share": 0.5, "neighbours": "4 Si at 1.88 to 1.90 Å", "Bader_charge_e": -2.73, "shift_from_the_mean_eV": -0.03}, {"is_this_atom's": true, "share": 0.5, "neighbours": "4 Si at 1.89 Å", "Bader_charge_e": -2.73, "shift_from_the_mean_eV": 0.03}]}], "structure_in_r²SCAN": {"shape": "One Be lies on a 4-fold site of Si, with 4 C at 1.88 to 1.91 Å. One As lies on a 4-fold site of Si, with 4 C at 1.88 to 1.95 Å. Those two atoms are 3.06 Å apart. The site of Si that holds Be is of kind 2 of 2, which has 4 C at 1.89 to 1.90 Å in the perfect crystal. The site of Si that holds As is of kind 2 of 2, which has 4 C at 1.89 to 1.90 Å in the perfect crystal.", "largest_force_eV_per_Å": 0.03, "triplet_above_the_closed_shell_at_this_structure_and_k_point_eV": 2.86, "nearest_and_most_shifted_atoms": {"columns": "atom, x, y and z (Å from the defect's middle), Bader charge (e), and initial-state shift (eV; As 3d, Be 1s, C 1s and Si 2p) from its own site in the perfect crystal, or for one of the defect's own atoms from its reference", "rows": ["Be1 0.756 -1.332 0.012 +1.64 +0.39", "As2 -0.756 1.332 -0.012 +1.30 -0.95", "C3 0.784 0.459 -0.646 -2.19 -0.42", "C4 2.298 -2.199 -0.629 -2.75 -1.39", "C5 -0.803 -2.200 -0.629 -2.75 -1.34", "C6 0.748 -1.305 1.916 -2.75 -1.34", "C7 -2.360 0.451 -0.643 -2.26 +0.43", "C8 -0.788 1.359 1.933 -2.26 +0.44", "C9 -0.798 3.174 -0.640 -2.28 +0.44", "Si10 2.278 -3.925 -0.008 +2.73 -0.63", "Si11 -0.784 -3.931 -0.007 +2.73 -0.64", "Si12 2.255 -2.176 2.500 +2.74 -0.63", "Si13 3.787 -1.323 -0.007 +2.73 -0.64", "Si14 -0.756 -2.176 2.502 +2.74 -0.62", "Si15 2.280 -2.192 -2.468 +2.74 -0.62", "Si16 2.283 1.344 0.001 +2.73 -0.47"]}, "references": {"As_Si(+1)": "One As lies on a 4-fold site of Si, with 4 C at 1.92 Å. The site of Si that holds As is of kind 1 of 2, which has 4 C at 1.88 to 1.89 Å in the perfect crystal.", "Be_Si(-2)": "One Be lies on a 4-fold site of Si, with 4 C at 1.90 to 1.91 Å. The site of Si that holds Be is of kind 2 of 2, which has 4 C at 1.89 to 1.90 Å in the perfect crystal."}, "primitive_cell_Å": ["3.0779 0.0000 0.0000", "-1.5390 2.6655 0.0000", "0.0000 0.0000 10.0772"], "supercell_matrix": [[0, 4, 0], [2, -1, -1], [-5, -2, 0]], "nearest_image_Å": 12.3}, "run_times": ["r²SCAN relaxation in VASP, with core levels and a triplet's single point, 3 runs (160 atoms): 433 to 716 s each on 16 vCPUs (AMD EPYC, Intel Xeon).", "r²SCAN relaxation of the perfect cell in VASP, with core levels and Bader charges (160 atoms): 369 s on 16 vCPUs (AMD EPYC).", "r²SCAN single point in VASP, and its Bader charges in critic2, 4 runs (160 atoms): 214 to 277 s each on 16 vCPUs (AMD EPYC, Intel Xeon).", "r²SCAN single points without a core hole and with each, in VASP, from a semilocal warm-up, 4 runs (160 atoms): 388 to 752 s each on 16 vCPUs (AMD EPYC, Intel Xeon).", "HSE06 single point without a core hole, in VASP, from a semilocal warm-up, 4 runs (160 atoms): 331 to 652 s each on 16 vCPUs (AMD EPYC, Intel Xeon).", "HSE06 single point with a core hole, in VASP, from a semilocal warm-up, 7 runs (160 atoms): 361 to 755 s each on 16 vCPUs (AMD EPYC, Intel Xeon).", "PBEsol single points without a core hole and with each, in VASP, from a semilocal warm-up, 4 runs (160 atoms): 249 to 630 s each on 16 vCPUs (AMD EPYC, Intel Xeon).", "PBEsol single point without a core hole, in VASP, from a semilocal warm-up (160 atoms): 72 s on 16 vCPUs (AMD EPYC)."]}